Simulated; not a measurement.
{"formula": "HfFeCoSn", "space_group": "F-43m", "property": "optical response and colour of a metal", "method": {"name": "r²SCAN", "program": "dft", "known_error": "In our tests on 21 metals, its reflectance near 633 nm missed the measured one by 4 percentage points in the median, but by 19 to 28 in copper, TiN and AuAl₂, and in an earlier test by 38 in VN."}, "notes": ["The spectrum is that of independent particles, without local fields or spin–orbit coupling. The free electrons' damping isn't calculated, but taken as 0.1 eV. The transitions between bands are smeared by 0.1 eV, and their lifetimes, which would smooth peaks and dips, are left out.", "A reflectance is a flat surface's at normal incidence, and the colour is that of its mirror reflection in daylight. They and ε are means over polarisations. The film is free-standing and has that mean ε, and the sunlight is AM1.5G. The sphere is far smaller than the wavelength, and a value for a range is a mean over photon energy. The dip is the lowest clear local minimum from 390 to 750 nm, and its place is only rough.", "These are the figures of the magnetic order that is given, and can change much with that order. The plasma energy and colour can be far off if the moments are false. Its magnetic order, with its orbitals, has less symmetry than the structure, and so adds to any difference between polarisations. Domains, or warmth, would average that part out.", "The lowest plasmon is taken as the first energy at which ε₁ rises through zero with an ε₂ under 2, or under 5 if that zero is sharp. The strongest peak of energy loss can lie far higher. Over 8 eV ε₁ often grazes zero, so the plasmon can be many eV wide, and another zero could have counted. Its energy hasn't been tested against measurement.", "The remaining notes are on the crystal's structure and ground state.", "r²SCAN puts the magnetic metals Cr, Fe and Co too low in energy beside many of their compounds, so one that has been made can seem unstable, most of all where that element is among its competing phases.", "r²SCAN can give a metal moments that are too large, or that the real one lacks, and can choose the wrong order."], "caution": "The crystal's structure or ground state is in some doubt; see the notes after the results.", "structure": {"cell": {"a": 6.246}, "sites": [["Hf", "4a", 0, 0, 0], ["Fe", "4c", 0.25, 0.25, 0.25], ["Co", "4d", 0.75, 0.75, 0.75], ["Sn", "4b", 0.5, 0.5, 0.5]], "relaxed_in": "r²SCAN", "starting_structure": "a calculated one from the Open Quantum Materials Database"}, "values": {"unscreened_plasma_energy_of_free_electrons_eV": 3.49, "polarisation_of_plasmon_and_onset": "in the direction in which the crystal conducts best", "lowest_plasmon_eV": 18.0, "interband_onset_eV": null, "reflectance_percent": {"450 nm": 45, "550 nm": 41, "633 nm": 42, "650 nm": 41}, "permittivity_at_633_nm": {"ε1": 11, "ε2": 14}, "dip_in_reflectance": {"wavelength_nm": 670, "reflectance_percent": 41}, "interband_ε2": {"0.5 eV": 30, "0.75 eV": 30, "1 eV": 20, "1.25 eV": 19, "1.5 eV": 16, "2 eV": 15, "3 eV": 17, "5 eV": 12}, "colour_CIELAB": {"L*": 71, "a*": 2, "b*": -3, "C*": 3}, "sunlight_absorbed_by_an_opaque_piece_percent": 51, "daylight_through_a_10_nm_film_percent": 30, "width_of_hyperbolic_range_eV": null, "absorption_of_a_small_sphere_in_water_um2_per_um3": {"400 to 700 nm": 10, "700 to 1350 nm": 6.3}, "mean_interband_ε2_from_800_to_2500_nm": 22}, "ground_state": {"method": "r²SCAN", "program": "dft", "energy_above_hull_meV_per_atom": 76, "magnetic_order": "antiferromagnetic"}, "notes_on_the_results": {"notes": ["The free electrons' plasma energy is 3.49 eV (4.2 along a, 4.2 along b and 1.1 along c). The plasmon is given for light polarised in the direction in which the crystal conducts best. That polarisation's ε₁ first rises through zero at 1.43 eV, but with an ε₂ of 17 that is too damped to count as a plasmon. The lowest zero that is sharp, or has little loss, is the plasmon at 18.00 eV.", "Up to 8 eV, the mean ε₂ of the transitions between bands has a local peak of 18 at 3.8 eV. For light polarised in the direction in which the crystal conducts best, the ε₂ of the transitions between bands is already over 1 at 0.3 eV, the lowest energy that is looked at, so no onset is given. A clear window, in which it stays under 1 just above the plasmon, is looked for only where the plasmon lies under 5 eV.", "At 633 nm, by axis, ε is 6.5 + 11i along a, 6.5 + 11i along b and 20 + 20i along c. Depending on the polarisation, the reflectance runs from 38 to 50%, a contrast of 11 points by the unrounded values.", "Between 0.5 and 5 eV, a small sphere of it in water absorbs with its most prominent peak at 1.76 eV, where its cross-section for each volume is 10 μm² per μm³ and ε is 2.2 + 11i for the polarisation that absorbs most. By 5 eV that cross-section has risen further, to 42. The sphere's plasmon needs ε₁ near −3.5 and a small ε₂.", "From 0.3 eV, the lowest energy that is looked at, to 0.42 eV the crystal is hyperbolic: ε₁ is negative for one polarisation and positive for another, and in both larger in size than ε₂. The loss matters least at 0.36 eV, where ε is −87 + 69i along a and 28 + 24i along c. Its upper end is set by the negative ε₁, and just beyond it ε is −54 + 55i along a.", "The order of its spins splits polarisations that the structure makes alike, so its contrast between polarisations and any hyperbolic range may owe something to that order, and aren't given as values.", "The remaining notes are on the crystal's structure and ground state.", "In its magnetic order, a distortion strains the crystal by up to 2.1%, which is averaged out in the structure that is given."]}, "run_times": {"this_property": ["r²SCAN single point with independent-particle optics (8 atoms, 720 k-points, 180-point k-mesh for the optics, 142 bands, k·p interpolation between the k-points, spin-polarised): 3.8 min on 4 vCPUs (AMD EPYC)."]}}